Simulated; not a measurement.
{"material": "P4/mmm TiAlN₂(001) [rock salt (100)] on P6₃/mmc Ti₂AlN(0001)", "family": "joints between two conductors", "design": {"substrate": "Ti2AlN", "film": "TiAlN2", "fit": 1}, "method": "One abrupt interface between two stoichiometric slabs in vacuum, at 0 K, with the film strained to the substrate. Indices are on the axes of each space group's standard setting. Each crystal was relaxed beforehand in r²SCAN+rVV10 in VASP. The learned potential PET-MAD ranked its faces and endings, and with D3 chose the arrangement, and but for magnetic metals and some other magnets set the film's thinning and inner displacements and each slab's far face, which DFT holds as they are. r²SCAN+rVV10 in our DFT code (PAW, 480 eV, dipole correction) relaxed up to 6 Å on each side of the interface, and the same atoms of each slab alone, for up to three pairs of endings. The values are those of the pair with the highest work of separation less the cost of its two cuts, which is the potential's less what the bare slabs gain in DFT.", "check_against_measurements": {"summary": "The works were compared with published values for 30 pairs. The 6 pairs of solid elements, whose values rest on estimated surface energies, were 0.27 J/m² off (root mean square), but the 24 of a metal on a carbide, nitride or boride, mostly measured as liquid drops and then raised by 28% (the median by which the solid metals' calculated surface energies exceed their liquids' measured surface tensions), were 1.3 J/m² too high on average, and their differences hardly beat predicting none (1.15 against 1.26 J/m²). The work functions of 41 faces, nearly all of elements, were 0.31 eV off, and 0.11 eV too low on average. Works between other compounds, and the distance, are unchecked. About a fifth of the library was added after this comparison: most of its magnets, ordered alloys and semimetals, every crystal of over 24 atoms, and those with Pr, Nd or a noble gas.", "properties": {"work of separation": {"bar": "missed, with an error in a change of 1.18 J/m², against a bar of 0.45 and 1.44 for predicting no change", "least_change_taken_as_resolved": "1.45 J/m²"}, "contact potential": {"bar": "missed, with an error in a change of 0.41 eV, against a bar of 0.30 and 0.82 for predicting no change", "least_change_taken_as_resolved": "0.45 eV"}}}, "warnings": ["Under this face, TiAlN₂'s ordered cell has planes with unlike shares of Al and Ti, where a random alloy's are alike. So its bare levels and the values belong to this ordering and ending, and needn't be the alloy's.", "TiAlN₂ is a small ordered cell, which stands for a crystal whose mixed atoms are usually disordered.", "Nothing tests how far the two crystals would react in time, or whether this interface could be grown. Other faces, endings or oxygen contents can give very different values."], "substrate": {"formula": "Ti2AlN", "space_group": "P6_3/mmc", "lattice_lengths_A": [2.975, 2.975, 13.605], "face": "(0001)", "cells_in_the_ending": 1, "outer_planes_before_relaxing": "Ti, N at 1.2 Å, Ti at 2.3 Å", "on_the_relaxed_bare_face": "each element's outermost atom lies at a depth of 0.0 Å for Ti, 1.1 Å for N and 4.5 Å for Al", "bare_work_function_eV": 4.87}, "film": {"formula": "TiAlN2", "space_group": "P4/mmm", "lattice_lengths_A": [2.923, 2.923, 4.207], "face": "(001)", "cells_in_the_ending": 1, "outer_planes_before_relaxing": "TiN, AlN at 2.1 Å", "on_the_relaxed_bare_face": "each element's outermost atom lies at a depth of 0.0 Å for N, 0.0 Å for Ti and 2.1 Å for Al", "note": "The lattice lengths are the unstrained crystal's, and the bare levels the strained film's.", "bare_work_function_eV": 1.7}, "fit": "7 cells of TiAlN₂(001) on 8 of Ti₂AlN(0001), with [100] along [11-20], in 61.3 Å² and 148 atoms; the film is strained by +1.8% and +0.7% in the plane and −0.6% along its normal", "values": {"work_of_separation_J_per_m2": 3.04, "shortest_distance_across_A": 2.46, "contact_potential_eV": -3.17}, "standard_errors": {}, "definitions": {"work_of_separation_J_per_m2": "The energy to part the interface into two relaxed slabs, with the film still strained.", "shortest_distance_across_A": "The shortest distance between an atom of the substrate and one of the film.", "contact_potential_eV": "The film's work function less the substrate's, on the bare faces that join."}, "search": ["the learned potential PET-MAD, with D3's dispersion, relaxed 32 placings of 4 pairs of endings, and has a work of separation of 3.30 J/m² for this one", "Ti₂AlN ends, before relaxing and in one cell of its face, in Ti, N at 1.2 Å, Ti at 2.3 Å", "TiAlN₂ ends, before relaxing and in one cell of its face, in TiN, AlN at 2.1 Å", "TiAlN₂'s indices are on its ordered cell's axes, and its (001) is the (100) face of its parent rock salt"], "other_endings": ["in the same DFT with TiAlN₂ ending in AlN, TiN at 2.1 Å, which ranks 0.16 J/m² behind: contact potential −2.20 eV and work of separation 2.89 J/m², with a bare work function of 2.67 eV for TiAlN₂ and N–Ti nearest across (its joined cell's furthest atom, of N, moved 0.37 Å)"], "bonding": "shortest distance across 2.46 Å (N–Ti, the film's atom first); contacts within 1.17 times their covalent radii and 0.7 Å of both atoms' shortest: N–Ti 9.8 per nm² at 2.46–2.66 Å, Ti–Ti 24.5 per nm² at 2.63–3.22 Å", "structure": {"cell_A": [[2.975, 0.0, 0.0], [0.0, 20.612, 0.0], [0.0, 0.0, 38.4]], "symbols": "Al Ti N Ti Al Ti N Ti Al Ti N Ti Al Ti N Ti Al Ti N Ti Al Ti N Ti Al Ti N Ti Al Ti N Ti Al Ti N Ti Al Ti N Ti Al Ti N Ti Al Ti N Ti Al Ti N Ti Al Ti N Ti Al Ti N Ti Al Ti N Ti Al N Ti N Al N Ti N Al N Ti N Al N Ti N Al N Ti N Al N Ti N Al N Ti N Al N Ti N Al N Ti N Al N Ti N Al N Ti N Al N Ti N Al N Ti N Al N Ti N Al N Ti N Al N Ti N Al N Ti N Al N Ti N Al N Ti N Al N Ti N Al N Ti N", "substrate_atoms": 64, "positions_from_the_learned_potential_A": [[0.0, 1.71, 7.16], [1.49, 0.86, 9.39], [2.97, 0.0, 10.56], [2.97, 1.72, 11.72], [1.49, 0.86, 13.93], [2.97, 1.69, 16.27], [0.04, 20.52, 17.39], [1.62, 0.73, 18.62], [1.49, 4.29, 7.16], [2.97, 3.43, 9.39], [1.49, 2.58, 10.56], [1.49, 4.29, 11.72], [2.98, 3.44, 13.93], [1.46, 4.31, 16.26], [1.43, 2.56, 17.4], [2.79, 3.46, 18.6], [0.0, 6.87, 7.16], [1.49, 6.01, 9.39], [2.97, 5.15, 10.56], [2.97, 6.87, 11.72], [1.49, 6.01, 13.93], [2.97, 6.91, 16.23], [0.01, 5.21, 17.38], [1.62, 6.17, 18.61], [1.49, 9.44, 7.16], [2.97, 8.59, 9.39], [1.49, 7.73, 10.56], [1.49, 9.45, 11.72], [2.98, 8.59, 13.93], [1.48, 9.46, 16.13], [1.45, 7.82, 17.34], [2.83, 8.81, 18.51], [0.0, 12.02, 7.16], [1.49, 11.16, 9.39], [2.97, 10.31, 10.56], [2.97, 12.02, 11.72], [1.49, 11.16, 13.93], [0.0, 12.0, 16.0], [0.02, 10.39, 17.22], [1.55, 11.33, 18.36], [1.49, 14.6, 7.16], [2.97, 13.74, 9.39], [1.49, 12.88, 10.56], [1.49, 14.6, 11.72], [2.98, 13.74, 13.93], [1.51, 14.62, 15.99], [1.48, 12.89, 17.06], [2.97, 13.7, 18.12], [0.0, 17.17, 7.16], [1.49, 16.32, 9.39], [2.97, 15.46, 10.56], [2.97, 17.18, 11.72], [1.49, 16.32, 13.93], [0.0, 17.15, 16.16], [0.05, 15.42, 17.17], [1.61, 16.06, 18.51], [1.49, 19.75, 7.16], [2.97, 18.89, 9.39], [1.49, 18.04, 10.56], [1.49, 19.75, 11.72], [2.98, 18.89, 13.93], [1.49, 19.7, 16.23], [1.45, 17.92, 17.36], [2.86, 18.66, 18.57], [2.12, 18.22, 31.15], [0.63, 16.74, 31.24], [0.63, 16.74, 29.1], [2.12, 18.22, 29.09], [2.12, 18.22, 27.04], [0.64, 16.74, 27.04], [0.63, 16.74, 24.95], [2.12, 18.22, 24.99], [2.14, 18.26, 22.91], [0.61, 16.78, 22.92], [0.56, 16.85, 20.82], [2.15, 18.33, 20.91], [2.12, 15.27, 31.15], [0.63, 13.8, 31.24], [0.63, 13.8, 29.1], [2.12, 15.27, 29.09], [2.12, 15.27, 27.04], [0.64, 13.8, 27.04], [0.63, 13.8, 24.93], [2.11, 15.27, 24.96], [2.09, 15.28, 22.82], [0.61, 13.81, 22.85], [0.71, 13.83, 20.65], [2.06, 15.38, 20.84], [2.12, 12.33, 31.15], [0.63, 10.86, 31.24], [0.63, 10.85, 29.1], [2.12, 12.33, 29.09], [2.12, 12.33, 27.04], [0.64, 10.85, 27.04], [0.63, 10.86, 24.93], [2.12, 12.33, 24.96], [2.1, 12.33, 22.81], [0.62, 10.83, 22.89], [0.56, 10.77, 20.77], [2.08, 12.27, 20.82], [2.12, 9.38, 31.15], [0.63, 7.91, 31.24], [0.63, 7.91, 29.1], [2.12, 9.38, 29.09], [2.12, 9.38, 27.04], [0.64, 7.91, 27.04], [0.64, 7.91, 24.96], [2.12, 9.38, 24.98], [2.14, 9.35, 22.87], [0.64, 7.88, 22.94], [0.66, 7.8, 20.84], [2.16, 9.27, 20.88], [2.12, 6.44, 31.15], [0.63, 4.97, 31.24], [0.63, 4.97, 29.1], [2.12, 6.44, 29.09], [2.12, 6.44, 27.04], [0.64, 4.97, 27.04], [0.64, 4.96, 24.98], [2.13, 6.43, 25.0], [2.11, 6.41, 22.93], [0.64, 4.95, 22.97], [0.66, 4.91, 20.86], [2.1, 6.35, 20.94], [2.12, 3.5, 31.15], [0.63, 2.02, 31.24], [0.63, 2.02, 29.1], [2.12, 3.49, 29.09], [2.12, 3.49, 27.04], [0.64, 2.02, 27.04], [0.64, 2.02, 24.99], [2.13, 3.49, 25.01], [2.15, 3.49, 22.94], [0.64, 2.03, 22.97], [0.64, 2.04, 20.86], [2.17, 3.48, 20.95], [2.12, 0.55, 31.15], [0.63, 19.69, 31.24], [0.63, 19.69, 29.1], [2.12, 0.55, 29.09], [2.12, 0.55, 27.04], [0.64, 19.69, 27.04], [0.64, 19.69, 24.98], [2.13, 0.55, 25.01], [2.11, 0.57, 22.93], [0.64, 19.72, 22.96], [0.67, 19.79, 20.86], [2.1, 0.61, 20.95]], "relaxed_positions_A": [[0.0, 1.71, 7.16], [1.49, 0.86, 9.39], [2.97, 0.0, 10.56], [2.97, 1.72, 11.72], [1.49, 0.86, 13.93], [2.97, 1.7, 16.28], [0.03, 20.53, 17.41], [1.61, 0.72, 18.66], [1.49, 4.29, 7.16], [2.97, 3.43, 9.39], [1.49, 2.58, 10.56], [1.49, 4.29, 11.72], [2.98, 3.44, 13.93], [1.47, 4.31, 16.28], [1.44, 2.55, 17.43], [2.82, 3.42, 18.65], [0.0, 6.87, 7.16], [1.49, 6.01, 9.39], [2.97, 5.15, 10.56], [2.97, 6.87, 11.72], [1.49, 6.01, 13.93], [2.98, 6.9, 16.26], [0.01, 5.19, 17.42], [1.62, 6.13, 18.66], [1.49, 9.44, 7.16], [2.97, 8.59, 9.39], [1.49, 7.73, 10.56], [1.49, 9.45, 11.72], [2.98, 8.59, 13.93], [1.48, 9.47, 16.19], [1.46, 7.8, 17.39], [2.84, 8.79, 18.6], [0.0, 12.02, 7.16], [1.49, 11.16, 9.39], [2.97, 10.31, 10.56], [2.97, 12.02, 11.72], [1.49, 11.16, 13.93], [0.01, 12.0, 16.05], [0.02, 10.38, 17.29], [1.6, 11.35, 18.47], [1.49, 14.6, 7.16], [2.97, 13.74, 9.39], [1.49, 12.88, 10.56], [1.49, 14.6, 11.72], [2.98, 13.74, 13.93], [1.51, 14.61, 16.01], [1.5, 12.89, 17.11], [2.99, 13.74, 18.18], [0.0, 17.17, 7.16], [1.49, 16.32, 9.39], [2.97, 15.46, 10.56], [2.97, 17.18, 11.72], [1.49, 16.32, 13.93], [-0.0, 17.17, 16.13], [0.04, 15.44, 17.17], [1.57, 16.15, 18.43], [1.49, 19.75, 7.16], [2.97, 18.89, 9.39], [1.49, 18.04, 10.56], [1.49, 19.75, 11.72], [2.98, 18.89, 13.93], [1.48, 19.72, 16.24], [1.44, 17.95, 17.34], [2.85, 18.68, 18.6], [2.17, 18.12, 31.33], [0.67, 16.64, 31.42], [0.68, 16.64, 29.28], [2.17, 18.12, 29.27], [2.17, 18.12, 27.22], [0.68, 16.64, 27.22], [0.68, 16.64, 25.12], [2.17, 18.12, 25.15], [2.19, 18.14, 23.02], [0.68, 16.68, 23.05], [0.6, 16.72, 20.87], [2.22, 18.23, 21.02], [2.17, 15.17, 31.33], [0.67, 13.7, 31.42], [0.68, 13.7, 29.28], [2.17, 15.17, 29.27], [2.17, 15.17, 27.22], [0.68, 13.7, 27.22], [0.67, 13.7, 25.11], [2.16, 15.17, 25.13], [2.13, 15.16, 22.95], [0.64, 13.7, 23.02], [0.77, 13.69, 20.7], [2.11, 15.25, 20.97], [2.17, 12.23, 31.33], [0.67, 10.75, 31.42], [0.68, 10.75, 29.28], [2.17, 12.23, 29.27], [2.17, 12.23, 27.22], [0.68, 10.75, 27.22], [0.68, 10.76, 25.12], [2.16, 12.23, 25.13], [2.14, 12.23, 22.94], [0.68, 10.72, 23.06], [0.65, 10.66, 20.87], [2.11, 12.14, 20.96], [2.17, 9.28, 31.33], [0.67, 7.81, 31.42], [0.68, 7.81, 29.28], [2.17, 9.28, 29.27], [2.17, 9.28, 27.22], [0.68, 7.81, 27.22], [0.68, 7.81, 25.15], [2.17, 9.28, 25.15], [2.2, 9.26, 23.03], [0.69, 7.78, 23.09], [0.69, 7.71, 20.93], [2.23, 9.17, 21.04], [2.17, 6.34, 31.33], [0.67, 4.87, 31.42], [0.68, 4.87, 29.28], [2.17, 6.34, 29.27], [2.17, 6.34, 27.22], [0.68, 4.87, 27.22], [0.68, 4.86, 25.16], [2.17, 6.33, 25.17], [2.15, 6.32, 23.07], [0.69, 4.85, 23.11], [0.7, 4.83, 20.94], [2.13, 6.27, 21.06], [2.17, 3.4, 31.33], [0.67, 1.92, 31.42], [0.68, 1.92, 29.28], [2.17, 3.39, 29.27], [2.17, 3.39, 27.22], [0.68, 1.92, 27.22], [0.68, 1.92, 25.16], [2.17, 3.39, 25.17], [2.2, 3.39, 23.07], [0.68, 1.94, 23.11], [0.67, 1.95, 20.94], [2.23, 3.4, 21.07], [2.17, 0.45, 31.33], [0.67, 19.59, 31.42], [0.68, 19.59, 29.28], [2.17, 0.45, 29.27], [2.17, 0.45, 27.22], [0.68, 19.59, 27.22], [0.68, 19.59, 25.15], [2.17, 0.45, 25.16], [2.15, 0.47, 23.06], [0.69, 19.62, 23.09], [0.73, 19.67, 20.92], [2.13, 0.52, 21.06]], "largest_force_eV_per_A": 0.053}, "run_times": ["structure search with the learned potential PET-MAD and D3 (148 atoms): 335 s on 16 vCPUs (AMD EPYC).", "r²SCAN+rVV10 relaxation of a slab in our DFT code, 5 runs (64 to 148 atoms): 90 to 803 s each on 16 vCPUs (AMD EPYC).", "r²SCAN+rVV10 single point of a slab in our DFT code, 5 runs (64 to 148 atoms): 58 to 246 s each on 16 vCPUs (AMD EPYC, Intel Xeon)."]}